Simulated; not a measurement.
{"formula": "Ba3Bi4", "space_group": "Fdd2", "property": "spin–orbit splittings at the band edges", "method": {"name": "r²SCAN with spin–orbit coupling", "program": "dft", "known_error": "In our tests on 11 semiconductors with no atom heavier than tellurium, r²SCAN's split-off energies were typically 5% under the measured ones (in Carrier and Wei, arXiv:cond-mat/0403409), while its gaps are usually too narrow, and its spin splittings have had only one test against measurement (Sakano et al., arXiv:1205.3005)."}, "notes": ["The bands, and so the gap, were made self-consistent with spin–orbit coupling, with no atom moved.", "The remaining notes are on the crystal's structure and ground state.", "Without spin–orbit coupling, the gap in r²SCAN+rVV10 of a compound of Pb, Bi or Po can be far wider than the real one, as it is in PbTe and Bi₂Te₃.", "With spin–orbit coupling a gap in r²SCAN+rVV10 is usually too narrow, so it needn't be nearer the real one than the gap without."], "structure": {"cell": {"a": 16.845, "b": 20.447, "c": 6.748}, "sites": [["Ba", "8a", 0, 0, 0], ["Ba", "16b", 0.0069, 0.1648, 0.4513], ["Bi", "16b", 0.0788, 0.3314, 0.4552], ["Bi", "16b", 0.0916, 0.4931, 0.0064]], "relaxed_in": "r²SCAN+rVV10", "starting_structure": "a guess, made by putting other elements into another crystal's structure, and relaxing or resizing it with learned potentials"}, "values": {"r²SCAN_gap_without_the_coupling_eV": 0.31, "r²SCAN_gap_with_the_coupling_eV": 0.0}, "ground_state": {"method": "r²SCAN+rVV10", "program": "dft", "energy_above_hull_meV_per_atom": 21, "magnetic_order": "none"}, "notes_on_the_results": {"notes": ["With the coupling any gap is under 0.05 eV in this functional, so there are no band edges to tell of.", "HSE06 with the coupling keeps a gap, of 0.15 eV.", "The remaining notes are on the crystal's structure and ground state.", "Another structure of this formula, one from Alexandria in space group Cmcm, lies 7 meV per atom below the crystal."]}, "run_times": {"this_property": ["r²SCAN single point, 2 runs (14 atoms): 34 s (24 k-points) and 73 s (81 k-points) on 4 vCPUs (Intel Xeon).", "r²SCAN single point with band energies, 2 runs (14 atoms, 45 k-points): 40 s (bands at 24 k-points) and 56 s (bands at 45 k-points) on 16 vCPUs (AMD EPYC).", "r²SCAN single point with band energies (14 atoms, 45 k-points, bands at 15 k-points): 87 s on 4 vCPUs (Intel Xeon).", "r²SCAN+SOC single point with band energies (14 atoms, 24 k-points, with a search for the band edges over many further k-points): 24 min on 16 vCPUs (Intel Xeon).", "Together these used 7.1 vCPU-hours."]}}